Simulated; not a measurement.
{"formula": "Cr2O3", "space_group": "R-3c", "property": "surface energy and band edges", "of": {"face": "(1 0 -1 1)", "termination": "half a plane of O, with Cr at 0.40 Å, O at 0.80 Å and O at 1.25 Å beneath it as cut"}, "method": {"name": "r²SCAN+U (U = 1 eV on Cr) on a slab, with HSE06 for the band edges that are marked so", "program": "dft"}, "notes": ["The cut leaves half of one plane on each side, and a face that ends in a whole plane can have very different values.", "The cut breaks 25.3 Cr–O (1.97 to 2.02 Å) bonds per nm², for the two new faces together.", "With a U, the d or f electrons at a face may have several states, and no other was sought.", "The slab is bare and stoichiometric. A learned potential (PET-OMat) chose its cut and starting positions, from which r²SCAN+U relaxed it, with its middle held.", "The remaining notes are on the crystal's structure and ground state.", "In our tests on oxides, the gap in r²SCAN with a U missed measured ones by 0.5 eV on average, and was about as often too wide as too narrow.", "r²SCAN+U can choose the wrong magnetic order, or give one to a crystal that really has none."], "caution": "Some of these results are doubtful; see the notes after them.", "values": {"surface_energy_J_per_m2": null, "ionisation_energy_eV": null, "electron_affinity_eV": null}, "structure": {"cell": {"a": 4.967, "c": 13.635}, "sites": [["Cr", "12c", 0, 0, 0.1525], ["O", "18e", 0.3057, 0, 0.25]], "relaxed_in": "r²SCAN+U (U = 1 eV on Cr)", "starting_structure": "a measured one from the Crystallography Open Database", "slab": {"atoms": 100, "thickness_A": 20.5, "surface_cell": {"a": 4.97, "b": 9.53, "gamma": 90.0}}}, "ground_state": {"method": "r²SCAN+U", "program": "dft", "energy_above_hull_meV_per_atom": 0, "magnetic_order": "antiferromagnetic"}, "notes_on_the_results": {"notes": ["The slab, or the cell that it's set against, may not have kept the crystal's state of spins and orbitals, since the slab has under a quarter of that cell's gap. So its figures are unreliable, and none is given as a value."], "on_the_method": {"known_error": "None applies, since it gives no value."}}, "run_times": {"this_property": ["The learned potential PET-OMat, first guess at the structure, which DFT may not use (10 atoms): 9 s on 4 vCPUs (Intel Xeon).", "The learned potential PET-OMat, screening and relaxations of candidate slabs, 3 runs (at most 96 atoms): from 40 s (1 face) to 4.1 min (13 faces) on 16 vCPUs (AMD EPYC), summing to 5.6 min.", "r²SCAN+U relaxation in a fixed cell (30 atoms, 12 k-points, spin-polarised, cell with vacuum, 4 steps): 28 s on 16 vCPUs (Intel Xeon).", "r²SCAN+U single point, 3 runs (spin-polarised): from 8 s (10 atoms, 150 k-points) to 88 s (30 atoms, 20 k-points, cell with vacuum) on 4 vCPUs, summing to 2.0 min.", "r²SCAN+U relaxation in a fixed cell, 8 runs (spin-polarised, cell with vacuum): from 15 s (50 atoms, 16 k-points, 3 steps) to 6.0 min (100 atoms, 32 k-points, 5 steps) on 16 vCPUs, summing to 16 min.", "r²SCAN+U single point, 10 runs (spin-polarised): from 7 s (30 atoms, 25 k-points, cell with vacuum) to 22 min (100 atoms, 66 k-points, cell with vacuum) on 16 vCPUs, summing to 41 min.", "r²SCAN+U single point, 3 runs (spin-polarised): from 31 s (10 atoms, 120 k-points) to 50 s (30 atoms, 9 k-points, cell with vacuum) on 4 vCPUs (Intel Xeon), summing to 2.0 min.", "r²SCAN+U single point with band energies, 3 runs (50 atoms, spin-polarised, cell with vacuum): from 43 s (25 k-points, bands at 14 k-points) to 3.4 min (20 k-points, bands at 38 k-points) on 16 vCPUs, summing to 6.1 min.", "r²SCAN+U single point with band energies, 2 runs (10 atoms, bands at 1 k-point, spin-polarised): 10 s (4×4×4 k-mesh) and 11 s (108 k-points) on 4 vCPUs (Intel Xeon).", "HSE06 single point with band energies (10 atoms, 4×4×4 k-mesh, bands at 3 k-points, spin-polarised): 18 s on 16 vCPUs (AMD EPYC).", "HSE06 single point, 4 runs (spin-polarised, cell with vacuum): from 55 s (30 atoms, 9 k-points) to 19 min (60 atoms, 15 k-points) on 16 vCPUs, summing to 24 min.", "Together these used 25 vCPU-hours.", "These runs were for 4 cuts of its faces together."]}}